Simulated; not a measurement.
{"formula": "K4NpO5", "space_group": "P-1", "property": "Mössbauer parameters", "of": {"nucleus": "237Np"}, "method": {"name": "r²SCAN", "program": "dft", "known_error": "In our tests its isomer shifts missed 6 measured ones by 6 mm/s on average, of a range of 92."}, "notes": ["The parameters are for atoms at rest. They are calculated with harder PAW data than usual. Velocities are for the γ ray of 59.54 keV. They are calculated without the U, on the structure and in the magnetic order that r²SCAN+U gave. The coupling is eQVzz, for the ground level's tabulated quadrupole moment Q of +3886 mb (Stone, IAEA, INDC(NDS)-0833, 2021).", "The isomer shift is against NpAl₂, from the density at the nucleus by a straight line that is fitted to the measured shifts of 6 sites. So few sites, of which only one is in a metal, make the known error itself unsure. The one of Np(VI) was missed by 16 mm/s when it was left out of the fit. We haven't compared this nucleus's calculated couplings with measured ones.", "Spin–orbit coupling is left out, which can move the gradients at and beside Np. In our tests it moved some heavy elements' by next to nothing, and Bi's in Bi₂Se₃ by over half.", "The gradients are those of the magnetic state, whose order, uneven filling of the orbitals or slight distortion can give a site a gradient or an asymmetry that the structure's symmetry forbids.", "The remaining notes are on the crystal's structure and ground state.", "The ground state's moments on neptunium are the spins alone, without the orbital moments that spin–orbit coupling brings. The real moments on neptunium, and their order, may be quite different, or they may vanish.", "With spin–orbit coupling a gap in r²SCAN+U is usually too narrow, so it needn't be nearer the real one than the gap without.", "r²SCAN+U can choose the wrong magnetic order, or give one to a crystal that really has none."], "caution": "The crystal's structure or ground state is in some doubt; see the notes after the results.", "structure": {"cell": {"a": 6.423, "b": 6.46, "c": 9.674, "alpha": 108.91, "beta": 101.44, "gamma": 102.31}, "sites": [["K", "1a", 0, 0, 0], ["K", "1f", 0.5, 0, 0.5], ["K", "2i", -0.0028, 0.6103, 0.1994], ["K", "2i", 0.0194, 0.8019, 0.5964], ["K", "2i", 0.4994, 0.8012, 0.0968], ["Np", "2i", 0.4942, 0.4054, 0.3048], ["O", "2i", 0.2899, 0.4072, 0.1109], ["O", "2i", 0.2943, 0.0956, 0.2659], ["O", "2i", 0.3033, 0.2863, 0.657], ["O", "2i", 0.3048, 0.7443, 0.8075], ["O", "2i", 0.3165, 0.5696, 0.4636]], "relaxed_in": "r²SCAN+U (U = 1 eV on Np)", "starting_structure": "a guess, made by putting other elements into another crystal's structure, and relaxing or resizing it with learned potentials"}, "values": {"sites": {"Np": {"isomer_shift_mm_per_s": -56, "quadrupole_coupling_mm_per_s": null}}}, "ground_state": {"method": "r²SCAN+U", "program": "dft", "energy_above_hull_meV_per_atom": 0, "magnetic_order": "antiferromagnetic"}, "notes_on_the_results": {"notes": ["At Np the calculation gives a quadrupole coupling eQVzz of −41.51 mm/s, from Vzz = −21.2 at 89° to its shortest bond (to O) and η = 0.30, with Vzz in 10²¹ V/m².", "No quadrupole coupling is given as a value, since the f shell may be partly filled, and this calculation can't be relied on for which of its orbitals are filled.", "No hyperfine field is given, since at Np it usually comes mostly from the 5f electrons' orbital moment, which needs spin–orbit coupling.", "The remaining notes are on the crystal's structure and ground state.", "The electrons with a U may settle in several states, and this is the lowest that a search found in this cell."]}, "run_times": {"this_property": ["r²SCAN single point, 2 runs (20 atoms, spin-polarised): 24 s (36 k-points) and 1.7 min (120 k-points) on 16 vCPUs.", "r²SCAN single point with electric field gradients (20 atoms, 120 k-points, spin-polarised, 800 eV cutoff): 6.6 min on 16 vCPUs (Intel Xeon).", "Together these used 2.3 vCPU-hours."]}}